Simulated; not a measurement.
{"formula": "SnGeSe4", "space_group": "P-42c", "property": "spin–orbit splittings at the band edges", "method": {"name": "r²SCAN with spin–orbit coupling", "program": "dft", "known_error": "In our tests on 11 semiconductors with no atom heavier than tellurium, r²SCAN's split-off energies were typically 5% under the measured ones (in Carrier and Wei, arXiv:cond-mat/0403409), while its gaps are usually too narrow, and its spin splittings have had only one test against measurement (Sakano et al., arXiv:1205.3005)."}, "notes": ["The bands, and so the gap, were made self-consistent with spin–orbit coupling, with no atom moved.", "Coordinates of k are in the reciprocal axes of the conventional cell."], "caution": "Some of these results are doubtful; see the notes after them.", "values": {"r²SCAN_gap_without_the_coupling_eV": 0.84, "r²SCAN_gap_with_the_coupling_eV": 0.79, "valence_top_at": "near k = (0.02, 0, 0)", "conduction_bottom_at": "Γ", "valence_spin_splitting_meV": 15, "valence_spin_splitting_coefficient_α_eV_Å": 0.32, "conduction_spin_splitting_meV": 0, "conduction_spin_splitting_coefficient_α_eV_Å": "under 0.05"}, "structure": {"cell": {"a": 5.866, "c": 9.937}, "sites": [["Sn", "2e", 0, 0, 0], ["Ge", "2b", 0.5, 0, 0.25], ["Se", "8n", 0.2611, 0.2757, 0.6258]], "relaxed_in": "r²SCAN+rVV10", "starting_structure": "a calculated one from the Alexandria database"}, "ground_state": {"method": "r²SCAN+rVV10", "program": "dft", "energy_above_hull_meV_per_atom": 39, "magnetic_order": "none"}, "notes_on_the_results": {"notes": ["Without the coupling, the valence edge at Γ has three levels within 365 meV. With it, the second pair of levels there lies 305 meV lower than the first, and the third 543 meV lower. The closest fit to one threefold level has a split-off energy of 298 meV. That doesn't count as a value, since levels so far apart may be unrelated, and fit by chance.", "Without the coupling, the conduction edge isn't a threefold level that lies clear of the other bands, so it gets no split-off energy.", "Spins at the valence edge: the band's two branches lie 15 meV apart. The edge lies 0.022 Å⁻¹ from Γ, where time reversal makes them meet, and 4.4 meV higher than the band there. Near Γ they part by 2αk, with a linear coefficient α of 0.32 eV Å across [0 0 1] and next to nothing along it. The spins turn the opposite way to k as k goes round the point, in Dresselhaus's pattern. Their component along any one axis makes up at most 50% of their squared length, with each direction of k weighted by its splitting squared. Rashba's pattern makes up 0% of the spins' squared length, with the same weights.", "Spins at the conduction edge: the band's two branches lie within 1 meV of each other. Near Γ they have no splitting that is linear in k, or one with a coefficient under 0.05 eV Å. The fit gives about 0.005, which is too small to be resolved here.", "The remaining notes are on the crystal's structure and ground state.", "At its size, the gap in r²SCAN+rVV10 is typically 20 to 40% too narrow, by our tests, and can be under half the real one."]}, "run_times": {"this_property": ["r²SCAN single point, 2 runs (12 atoms): 14 s (36 k-points) and 30 s (128 k-points) on 4 vCPUs (AMD EPYC).", "r²SCAN single point with band energies (12 atoms, 64 k-points, bands at 63 k-points): 18 s on 16 vCPUs (AMD EPYC).", "r²SCAN single point with band energies (12 atoms, 64 k-points, bands at 3 k-points): 19 s on 4 vCPUs (AMD EPYC).", "r²SCAN+SOC single point with band energies (12 atoms, 75 k-points, with a search for the band edges over many further k-points): 75 s on 16 vCPUs (AMD EPYC).", "Together these used 29 vCPU-minutes."]}}